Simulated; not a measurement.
{"formula": "FeBO3", "space_group": "R-3c", "property": "the optical frequencies, with the atoms that move in each", "method": {"name": "lattice dynamics at Γ, starting from the crystal as relaxed in r²SCAN", "program": "our DFT code", "run_in": "r²SCAN", "as_run": ["Our DFT code calculated the vibrations at Γ from displacements in r²SCAN, for the relaxed crystal, in its magnetic order."], "in_general": "The harmonic frequencies at the zone centre of the primitive cell are calculated in the ground state's own method and magnetic order, for a metal or an insulator. They leave out the longitudinal shift, anharmonicity and the rest of the zone, so they can't show that a crystal is stable. Against 15 or more crystals' measurements, r²SCAN's and HSE06's highest frequency was typically 2 or 3% off, more if soft. Our DFT code gives the force constants, or VASP the forces on displaced atoms, from which our own scripts take them. The scripts impose the crystal's symmetry and the acoustic sum rule, and find the modes."}, "notes": ["Our DFT code calculated the vibrations at Γ from displacements in r²SCAN, for the relaxed crystal, in its magnetic order."], "structure": {"cell": {"a": 4.624, "c": 14.487}, "sites": [["Fe", "6b", 0, 0, 0], ["B", "6a", 0, 0, 0.25], ["O", "18e", 0.2979, 0, 0.25]], "relaxed_in": "r²SCAN", "starting_structure": "a measured one from the Crystallography Open Database"}, "values": {"lowest_optical_vibration_at_Γ_in_cm⁻¹": 213, "highest_vibration_at_Γ_without_the_longitudinal_shift_in_cm⁻¹": 1216}, "notes_on_the_results": {"notes": ["Optical vibrations at Γ in cm⁻¹, each with the element that has the largest share of its kinetic energy: 213 (×2, 75% Fe), 221 (47% Fe), 263 (×2, 53% O), 267 (×2, 86% O), 319 (100% Fe), 328 (×2, 67% O), 363 (80% O), 380 (×2, 98% O), 390 (89% O), 484 (78% O), 627 (×2, 91% O), 642 (×2, 90% O), 683 (78% B), 726 (58% B), 925 (100% O), 931 (100% O), 1198 (×2, 75% B), 1216 (×2, 75% B). In a polar crystal these are the transverse frequencies.", "Each element's frequency in cm⁻¹, if one of its atoms moved in every primitive cell, all in step, with the other atoms held, as a root mean square over sites and directions: Fe 239, B 941 and O 579. The root mean square of all the frequencies at Γ, with the three acoustic ones as zero, is 624 cm⁻¹."]}, "run_times": {"this_calculation": ["Our DFT code, r²SCAN finite-difference Γ-point phonons with their ground state (10 atoms, 196 k-points, spin-polarised): 71 s on 16 vCPUs (AMD EPYC)."]}}